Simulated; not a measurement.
{"title": "A matched pair for the selective deposition of HfO₂: HfCl₄, with PhNMe₂ as the inhibitor, on W(110) and on Si₃N₄", "precursor": "HfCl₄ [hafnium tetrachloride]", "inhibitor": "PhNMe₂ [N,N-dimethylaniline]", "co-reactant": "H₂O [water]", "series": ["Selective deposition: each precursor, after PhNMe₂ [N,N-dimethylaniline], on two surfaces. The first is bare W(110), and the second is amorphous Si₃N₄ with 4.3 NH₂ and 4.3 NH per nm²", "Selective deposition: HfCl₄ [hafnium tetrachloride], after each inhibitor, on two surfaces. The first is bare W(110), and the second is amorphous Si₃N₄ with 4.3 NH₂ and 4.3 NH per nm²"], "method": "Plane-wave PAW DFT, on periodic slabs. Learned potentials quenched any glass and proposed the poses and paths, and r²SCAN+rVV10 refined the lowest, so it gives the structures, bond lengths and charges. The other functionals' energies are single points on those structures, with hybrids only where the slab has a gap. A lower pose or path may exist, and only a few sorts of first reaction were searched. On a layer those were up to three sorts at what is left of the surface, and one attack on the inhibitor.", "known_errors": "Such calculations failed our test of whether they predict a measured selectivity. A kinetic rule, which we fixed beforehand, turned their energies into a call of growth on one surface, on the other, or with no selectivity. It was right for 22 of 50 published cases (44%), where always saying “no selectivity” is right for 25. Of the 25 selective cases it got 6 and had 3 backwards, and it called 9 of the other 25 selective. Where all the functionals agreed it was right for 19 of 38. On 24 further cases it got 11, as does that same guess. This tests the slabs, the energies and that rule together, and says nothing of any one energy's accuracy. The simpler comparisons of rates that are given here weren't tested themselves, and neither they nor the methods' agreement should be read as a forecast of whether or where a film grows. Each surface is one small, ideal patch, which is taken to stay as it is. A rate is that of the most reactive site that was found, however scarce, so a face with few such sites can seem as reactive as one with many. Steps, grain boundaries, dirt, later reactions, the precursor's decomposition in the gas and the growth of nuclei are left out, so a ratio of first steps' rates isn't a film's selectivity. This method's transition states missed our check against measurements: r²SCAN+rVV10 put 18 of 19, mostly of small molecules on silicon and metals, lower against the gas than experiments do, and was off by 0.38 eV on average (76% of their mean size, or 3.7 decades in a rate at 250 °C), and rev-vdW-DF2 by 0.30 eV (59%). A second check judged r²SCAN+rVV10's mean errors by pass marks that we fixed beforehand. Its measurements are mostly of small molecules, and its desorptions mostly of weakly bound ones, near 200 K. The 55 free-energy barriers to desorption from metals were 22% off, mostly too high, which passes, but is no better than guessing one value for all (rev-vdW-DF2 was 30% off, mostly too low, and misses). Without Au and Ag r²SCAN+rVV10's error is 32%, which would miss. The 31 on bare oxides and graphite were 18% off, which passes (rev-vdW-DF2 was 29% off, and misses). The 20 prefactors of desorption were 1.5 decades off, mostly too high, which only just passes, but is no better than guessing one value for all. The 16 free-energy barriers to a first reaction on metals were 26% off, mostly too low, which misses (rev-vdW-DF2 was 26% off, mostly too low, and misses). The 14 free-energy barriers to a layer's decomposition on metals were 51% off, mostly too high, which misses, and is no better than guessing one value for all (rev-vdW-DF2 was 50% off, and misses). The worst was four times too high, in a perfect layer that left its fragments no free site, and 3 more layers gave no value. The 10 chances that a precursor reacts at a collision were 4.2 decades off, too high in 8, which misses, and is no better than guessing one value for all (rev-vdW-DF2 was 4.0 decades off, too high in 8, and misses). About half of those references are our estimates from the dose that saturates a face, whereas the calculation is for its best site. The 12 chances that H₂ or CH₄ reacts at a collision with a metal were 1.6 decades off, too high in 12, which passes (rev-vdW-DF2 was 1.0 decades off, too high in 10, and passes). The 43 full layers' densities were 27% off, which misses. On metals the outcome was right for 42 of 43 molecules that react on heating, and 18 of 27 that leave whole, which misses. Another 5 of its slowest cases hadn't ended. No rate was checked for a precursor of Mo, Ru or Hf, on a native oxide, or for any precursor on a layer. The Si₃N₄ slab isn't in its lowest form. The values here count from the slab as it was prepared, unless they say otherwise.", "definitions": "Energies are electronic ones, in eV, with no zero-point term. A binding energy, a top and a reaction energy count from the surface and the molecule apart, and are negative where they lie lower. A reaction's top is its highest saddle, or what stands in for one, and its products may lie higher still. Its barrier is that top above the whole molecule's bound state, as it's given. No barrier was searched between that state and the gas or a path's start, so the desorption barrier is taken as the binding's size. A reaction's values are those of the site where its path was followed, and its product may lie lower at another. A table of the fastest reaction's rates takes each method's own fastest at each temperature. But on a layer each reaction's way in from the gas was followed too, and gives the top where it's the harder step. A layer's loss counts from the intact layer, with any co-reactant apart. It's that of one of the better-held molecules, so a weaker one may go sooner, and the last ones later. A method that has no value for it is given r²SCAN+rVV10's in the fates. Those and the uptakes are a freshly dosed layer's, before any co-reactant. A star marks what is bound to the surface, and ·H a molecule or ligand that has taken up a hydrogen.", "rates": {"about": "Rates are by transition-state theory, from each named method's energies on r²SCAN+rVV10's structures, with a value for each temperature. The spread is the range of the methods' logarithms. rev-vdW-DF2 and optB88-vdW are close kin, so their agreement shows little. Gases are ideal, with their translation, rigid rotation, symmetry number and spin. Calculated vibrations are r²SCAN+rVV10's harmonic ones, of the whole molecule and of the surface's light atoms that it engages. A small imaginary one counts as real, and any under 50 cm⁻¹ is raised to that. Vibrations from the clean face are r²SCAN+rVV10's harmonic ones for the same sort of state without the inhibitor, so they leave out any entropy that crowding takes. Estimated vibrations come from a rule of ours, which turns a gas's rigid motions into soft vibrations and is fitted to calculated ones, so their prefactors are only typical ones. On 919 calculated states, most of them outside that fit, it misses the free energy's thermal part by 12% on average (about 13-fold in a rate at 280 °C), and by far more with bulky ligands, so it's shifted to match a like calculated state where there is one. Every site is taken to cover 0.2 nm², to match the calculated one, to ignore its neighbours and to trap each molecule that strikes it while it's empty. Desorption follows from that by detailed balance. “At once” marks a constant over kT/h, about 10¹³ s⁻¹, where this theory fails and no spread is given. A reaction's rate is how fast an unreacted site is converted for good, if that were its only reaction. A product can fall back until its by-product leaves, or until a further step uses it up, which is assumed to take a second. Only the time that a site spends unreacted is counted, so a rate can exceed that step's. A layer's group that leaves as a molecule counts as lost only once it's in the gas. An H atom that splits off an arriving molecule on a metal is assumed not to return. The rate includes the wait for a molecule, so it can't exceed the collisions, and methods that all reach that limit may still differ on the barrier. Tunnelling, other conformers and a weakly bound molecule's free gliding are left out, so the spread isn't the whole error. These are single steps on an ideal face, and not rates of growth.", "celsius": [150, 250, 350], "pressures_Pa": {"precursor": 10, "inhibitor": 100, "co-reactant": 100}}, "surfaces": {"W(110)": {"is": "bare W(110)", "work_function_eV": {"r²SCAN+rVV10": 4.99}}, "Si₃N₄": {"is": "amorphous Si₃N₄ with 4.3 NH₂ and 4.3 NH per nm²", "note": "This is one patch of 1.2 nm² of one glass, whose sites differ from each other and from other patches'. Its top has tetrahedra that share an edge, which may be unusually reactive.", "slab's_band_edges_from_the_vacuum_eV": {"r²SCAN+rVV10": {"highest_filled": -4.53, "lowest_empty": -0.76}, "HSE06-D3(BJ)": {"highest_filled": -5.15, "lowest_empty": -0.75}}}}, "precursor_on_the_clean_surfaces": {"W(110)": {"whole_molecule": {"held_by": "4 bonds between its Hf and the face's W and 3 bonds between its Cl and the face's W", "shortest_distances_Å": {"its Hf to the face's W": 2.76, "its Cl to the face's W": 2.51}, "its_most_stretched_bond": "Hf–Cl, by 10%", "bader_charge_of_the_bound_molecule_e": -0.65, "binding_energy_eV": {"r²SCAN+rVV10": -3.09, "rev-vdW-DF2": -2.74, "optB88-vdW": -2.7, "spread": "0.39 eV (13%)"}, "vibrations": "calculated", "desorption": {"log10_prefactor_per_second_at_250_C": 17.4, "log10_rate_constant_per_second": {"r²SCAN+rVV10": [-18.1, -11.3, -6.7], "rev-vdW-DF2": [-14.0, -8.0, -3.9], "optB88-vdW": [-13.5, -7.6, -3.6], "spread": [4.6, 3.7, 3.1]}}}, "fastest_reaction_by_r²SCAN+rVV10_at_250_C": {"equation": "HfCl₄ → HfCl₃* + Cl*", "doubts": ["Some of these results are doubtful; see the notes after them."], "sort": "scission of its Hf–Cl bond", "lengths_at_its_top_Å": {"Hf–Cl, parting": 3.27}, "bader_charge_of_the_gas's_atoms_at_its_end_e": -1.16, "reaction_energy_eV": {"rev-vdW-DF2": -2.66, "optB88-vdW": -2.48}, "vibrations": "calculated", "log10_prefactor_per_second_at_250_C": 12.2, "notes_on_the_results": {"doubts": ["By r²SCAN+rVV10 at 250 °C its product mostly falls back, so its rate rests on the assumed further step, and would be higher if that is quicker, as when its parts move apart on the metal or one of them desorbs."]}}}, "Si₃N₄": {"cell": "1.16 nm², 105 atoms before the gas, 1×1 k-points and 510 eV", "whole_molecule": {"held_by": "2 bonds between its Hf and the face's N and 1 hydrogen bond between its Cl and the face's H", "shortest_distances_Å": {"its Hf to the face's N": 2.32, "its Cl to the face's H": 2.37}, "its_most_stretched_bond": "Hf–Cl, by 7%", "bader_charge_of_the_bound_molecule_e": -0.2, "binding_energy_eV": {"r²SCAN+rVV10": -2.08, "rev-vdW-DF2": -1.84, "optB88-vdW": -2.03, "HSE06-D3(BJ)": -2.35, "ωB97M-V": -2.29, "spread": "0.51 eV (25%)"}, "vibrations": "calculated", "desorption": {"log10_prefactor_per_second_at_250_C": 17.7, "log10_rate_constant_per_second": {"r²SCAN+rVV10": [-5.6, -1.1, 1.9], "rev-vdW-DF2": [-2.8, 1.1, 3.8], "optB88-vdW": [-5.0, -0.7, 2.3], "HSE06-D3(BJ)": [-8.9, -3.8, -0.3], "ωB97M-V": [-8.2, -3.2, 0.1], "spread": [6.1, 4.9, 4.1]}}}, "fastest_reaction_by_r²SCAN+rVV10_at_250_C": {"equation": "N–H* + HfCl₄ → N–HfCl₃* + HCl", "sort": "exchange of its Cl with the face's N–H", "lengths_at_its_top_Å": {"N–H, parting": 1.52, "Hf–Cl, parting": 4.18, "Hf–N, forming": 2.13}, "reaction_energy_with_the_by_product_in_the_gas_eV": {"r²SCAN+rVV10": -0.81, "rev-vdW-DF2": -0.64, "optB88-vdW": -0.76, "HSE06-D3(BJ)": -1.02, "ωB97M-V": -0.99, "spread": "0.38 eV (47%)"}, "desorption_barrier_of_the_by_product_eV": {"r²SCAN+rVV10": 0.48, "rev-vdW-DF2": 0.44, "optB88-vdW": 0.48, "HSE06-D3(BJ)": 0.49, "ωB97M-V": 0.37, "spread": "0.12 eV (25%)"}, "vibrations": "calculated", "log10_prefactor_per_second_at_250_C": 12.0}}}, "inhibitor_on_the_clean_surfaces": {"W(110)": {"whole_molecule": {"held_by": "9 bonds between its C and the face's W and 1 bond between its N and the face's W", "shortest_distances_Å": {"its C to the face's W": 2.19, "its N to the face's W": 2.33}, "its_most_stretched_bond": "N–C, by 6%", "bader_charge_of_the_bound_molecule_e": -1.16, "binding_energy_eV": {"r²SCAN+rVV10": -3.79, "rev-vdW-DF2": -3.26, "optB88-vdW": -2.99, "spread": "0.80 eV (21%)"}, "vibrations": "calculated", "desorption": {"log10_prefactor_per_second_at_250_C": 20.5, "log10_rate_constant_per_second": {"r²SCAN+rVV10": [-25.0, -16.2, -10.4], "rev-vdW-DF2": [-18.7, -11.2, -6.1], "optB88-vdW": [-15.5, -8.6, -3.9], "spread": [9.5, 7.6, 6.5]}}}, "fastest_reaction_by_r²SCAN+rVV10_at_250_C": {"equation": "PhNMe₂ → C₈H₁₀N* + H*, by C–H scission", "sort": "scission of one of its C–H bonds", "lengths_at_its_top_Å": {"C–H, parting": 1.44}, "bader_charge_of_the_gas's_atoms_at_its_end_e": -2.11, "reaction_energy_eV": {"r²SCAN+rVV10": -4.55, "rev-vdW-DF2": -3.88, "optB88-vdW": -3.47, "spread": "1.08 eV (24%)"}, "vibrations": "calculated", "log10_prefactor_per_second_at_250_C": 13.0}}, "Si₃N₄": {"cell": "1.16 nm², 105 atoms before the gas, 1×1 k-points and 510 eV", "whole_molecule": {"held_by": "no bond or hydrogen bond, going by distances", "shortest_distances_Å": {"its H to the face's H": 2.02}, "bader_charge_of_the_bound_molecule_e": -0.02, "binding_energy_eV": {"r²SCAN+rVV10": -0.8, "rev-vdW-DF2": -0.71, "optB88-vdW": -0.93, "HSE06-D3(BJ)": -0.9, "ωB97M-V": -0.9, "spread": "0.22 eV (28%)"}, "vibrations": "calculated", "desorption": {"log10_prefactor_per_second_at_250_C": 17.5, "log10_rate_constant_per_second": {"r²SCAN+rVV10": [9.3, 10.9, 11.9], "rev-vdW-DF2": [10.3, 11.7, 12.6], "optB88-vdW": [7.7, 9.6, 10.8], "HSE06-D3(BJ)": [8.1, 9.9, 11.1], "ωB97M-V": [8.1, 9.9, 11.1], "spread": [2.6, 2.1, 1.8]}}}, "reactions": "None was found, of the sorts that are searched."}}, "inhibitor_layers": {"W(110)": {"form": "a layer of C₈H₁₀N from PhNMe₂, held by C–W and N–W bonds (PhNMe₂ → C₈H₁₀N* + ½ H₂)", "doubts": ["Some of these results are doubtful; see the notes after them."], "molecules_in_the_cell": 3, "molecules_per_nm2": 2.0, "height_Å": 4.3, "bonds_to_the_face": {"C–W": {"for_each_molecule": 11.3, "mean_Å": 2.4}, "N–W": {"for_each_molecule": 1.0, "mean_Å": 2.2}}, "share_of_the_face_hidden_from_above": 0.94, "widest_opening_from_above_Å": 1.7, "widest_opening_with_one_missing_Å": 6.1, "energy_of_adding_the_first_eV": {"r²SCAN+rVV10": -3.49, "rev-vdW-DF2": -3.0, "optB88-vdW": -2.69, "spread": "0.80 eV (23%)"}, "loss_by_H₂O": {"equation": "C₈H₁₀N* + H₂O → PhNMe₂ + OH*", "doubts": ["Some of these results are doubtful; see the notes after them."], "reaction_energy_with_the_by_product_in_the_gas_eV": {"r²SCAN+rVV10": 1.77, "rev-vdW-DF2": 1.44, "optB88-vdW": 1.06, "spread": "0.71 eV (40%)"}, "vibrations": "calculated", "log10_rate_per_molecule_per_second": {"r²SCAN+rVV10": [-13.5, -9.2, -7.0], "rev-vdW-DF2": [-11.6, -9.1, -7.3], "optB88-vdW": [-11.0, -8.6, -6.9], "spread": [2.5, 0.6, 0.4]}, "notes_on_the_results": {"doubts": ["Another proposed path, which might be lower, came to nothing in DFT.", "A stretch of its way has no located saddle, and a higher one may lie there.", "The layer is crowded, in that its weakest molecule gains 0.9 eV less than a lone one in r²SCAN+rVV10. Any one molecule's loss can relieve that, so a fast loss may only thin the layer."]}}, "notes_on_the_results": {"doubts": ["The program warned of the cell with 4 molecules (density in vacuum)."]}}, "Si₃N₄": {"no_layer": "No layer was built, since by r²SCAN+rVV10 the whole molecule leaves within a second even at 100 °C, and no reaction that was found would leave a lasting product within an hour at 1 kPa and up to 400 °C."}}, "precursor_on_a_full_layer": {"W(110)": {"cell": "1.48 nm², with 141 atoms in the slab and its layer, 2×2 k-points and a cutoff of 510 eV", "not_searched": ["No attack on the inhibitor was searched, since none of the usual sorts suits it and this precursor."], "whole_molecule": {"held_by": "bonding of its Hf to an inhibitor's C and bonding of its Cl to the face's W", "shortest_distances_Å": {"its Cl to the face's W": 2.82, "its Hf to an inhibitor's C": 2.23}, "height_of_its_Hf_above_the_undisturbed_layer's_highest_heavy_atom_Å": 0.9, "bader_charge_of_the_bound_molecule_e": -0.29, "binding_energy_eV": {"r²SCAN+rVV10": -1.16, "rev-vdW-DF2": -0.86, "optB88-vdW": -0.98, "spread": "0.30 eV (26%)"}, "vibrations": "estimated", "desorption": {"log10_prefactor_per_second_at_250_C": 18.3, "log10_rate_constant_per_second": {"r²SCAN+rVV10": [5.2, 7.7, 9.4], "rev-vdW-DF2": [8.8, 10.6, 11.9], "optB88-vdW": [7.3, 9.4, 10.9], "spread": [3.6, 2.9, 2.5]}}}, "fastest_reaction_by_r²SCAN+rVV10_at_250_C": {"equation": "HfCl₄ → HfCl₃* + Cl*", "doubts": ["Some of these results are doubtful; see the notes after them."], "sort": "scission of its Hf–Cl bond", "lengths_at_its_top_Å": {"Hf–Cl, parting": 3.32}, "reaction_energy_eV": {"r²SCAN+rVV10": -1.0, "rev-vdW-DF2": -0.74, "optB88-vdW": -0.82, "spread": "0.26 eV (26%)"}, "vibrations": "from the clean face and estimated", "log10_prefactor_per_second_at_250_C": 13.1, "notes_on_the_results": {"doubts": ["By r²SCAN+rVV10 at 250 °C its product mostly falls back, so its rate rests on the assumed further step, and would be higher if that is quicker."]}}}}, "precursor_on_a_layer_with_one_molecule_missing": {"W(110)": {"cell": "1.48 nm², with 122 atoms in the slab and its layer, 2×2 k-points and a cutoff of 510 eV", "not_searched": ["No further reaction was searched, since in the learned potential the precursor reacts freely with the face itself."], "whole_molecule": {"held_by": "bonding of its Hf to the face's W and bonding of its Cl to the face's W", "shortest_distances_Å": {"its Cl to the face's W": 2.62, "its Hf to the face's W": 2.62}, "height_of_its_Hf_above_the_undisturbed_layer's_highest_heavy_atom_Å": -0.9, "bader_charge_of_the_bound_molecule_e": -0.9, "binding_energy_eV": {"r²SCAN+rVV10": -3.53, "rev-vdW-DF2": -3.16, "optB88-vdW": -3.23, "spread": "0.37 eV (10%)"}, "vibrations": "estimated", "desorption": {"log10_prefactor_per_second_at_250_C": 18.3, "log10_rate_constant_per_second": {"r²SCAN+rVV10": [-23.0, -15.1, -9.7], "rev-vdW-DF2": [-18.6, -11.5, -6.7], "optB88-vdW": [-19.5, -12.2, -7.3], "spread": [4.4, 3.6, 3.0]}}}, "other_reactions": [{"equation": "HfCl₄ → its products* (Hf–Cl parted)", "doubts": ["Some of these results are doubtful; see the notes after them."], "r²SCAN+rVV10": {"reaction_energy_eV": -3.23}, "notes_on_the_results": {"doubts": ["No barrier was found.", "At 250 °C its product mostly falls back.", "That nothing hinders its way from the gas is the learned potential's finding alone."]}}]}}, "comparison": {"about": "These are calculated steps on ideal slabs, and no forecast of whether or where a film grows, even where the methods agree. A rule that we built on such steps called 22 of 50 published cases of selective deposition rightly (44%), where always saying “no selectivity” gets 25. What follows comes from the same states as the rates above. The precursor's uptake is how often an empty site gains it for at least a second. Where the bound molecule stays that long, every collision is assumed to count, less any that a calculated saddle before that state turns back. Otherwise it's the collisions times the chance of its likeliest reaction that leaves its central atom there. It has a range where a product can fall back or carry that atom off, or where the whole molecule, if it ignored its neighbours, would fill most sites but leaves within a second, as the further step that uses that state up takes a second or no time. Where r²SCAN+rVV10 has a by-product leave within that second, its calculated exit is the further step, and gives no range. By our own criterion the inhibitor stays where a lone molecule takes the layer's form within 100 s at 100 Pa, and then can't return to the gas within a second. A form that loses an H to a metal, or an acidic one to a bare metallic nitride's N or a metal's adsorbed O (whose hop to the metal is assumed), stays instead unless it's over 0.2 eV uphill in free energy, with that H adsorbed or gone as H₂ at 0.1 Pa, and always where we lack the H's energy. The layer is then taken to be complete, unless heat removes one of its molecules, or takes one over the top of a scission on a metal (other than a β hydrogen's), within a second, which may only thin it, and the precursor then has no rate. Nor has it where a form that wouldn't last crosses such a top, or loses one of two fragments other than H, sooner than it returns to the gas. Otherwise, where no form stays the surface is taken to be clean, though a few molecules may still break there, and where only another form does, whose layer wasn't calculated, the precursor has no rate. A layer is full by our own cut-off on what a further molecule gains, and a missing molecule's site is as it was before the inhibitor came. Further bonds, cross-links and reactions of a molecule's leftover ligands are left out, and only a few sorts of loss were searched. A form that has given off a by-product is assumed not to return, though on a hydroxylated oxide it might, by taking a neighbouring OH's proton.", "the_inhibitor's_fate": {"W(110)": {"note": "These leave out its decomposition, which has no calculated rate.", "r²SCAN+rVV10": ["stays unless it decomposes", "stays unless it decomposes", "stays unless it decomposes"], "rev-vdW-DF2": ["stays unless it decomposes", "stays unless it decomposes", "stays unless it decomposes"], "optB88-vdW": ["stays unless it decomposes", "stays unless it decomposes", "stays unless it decomposes"]}, "Si₃N₄": {"r²SCAN+rVV10": ["doesn't stay", "doesn't stay", "doesn't stay"], "rev-vdW-DF2": ["doesn't stay", "doesn't stay", "doesn't stay"], "optB88-vdW": ["doesn't stay", "doesn't stay", "doesn't stay"], "HSE06-D3(BJ)": ["doesn't stay", "doesn't stay", "doesn't stay"], "ωB97M-V": ["doesn't stay", "doesn't stay", "doesn't stay"]}}, "log10_of_the_precursor's_uptake_on_W(110)_over_that_on_Si₃N₄": {"without the inhibitor": {"r²SCAN+rVV10": [0.0, 0.0, 0.0], "rev-vdW-DF2": [0.0, 0.0, 0.0], "optB88-vdW": [0.0, 0.0, 0.0], "spread": [0.0, 0.0, 0.0]}}, "at_250_C": {"the inhibitor": "By r²SCAN+rVV10, on W(110) the inhibitor stays unless it decomposes, and on Si₃N₄ it doesn't stay. On W(110) no rate is given for the layer's loss by heat.", "without the inhibitor": "By r²SCAN+rVV10, on W(110) the precursor binds by 3.1 eV and stays, and is assumed to be taken up at every collision, which is an upper limit, as any barrier on its way in is left out. On Si₃N₄ the precursor binds by 2.1 eV and stays, and is assumed to be taken up at every collision, which is an upper limit, as any barrier on its way in is left out. Its calculated uptake is within tenfold on the two by all 3 methods. It's over 1 s⁻¹ on both by all 3 methods."}}}